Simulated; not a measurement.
{"formula": "BaCuCm2O5", "space_group": "P4/mbm", "property": "electric field gradients and quadrupole couplings", "method": {"name": "r²SCAN+U (U = 3 eV on Cu)", "program": "dft", "known_error": "In our tests on 74 crystals, none a known magnet or with a U, 83 quadrupole couplings lay typically 10% from the measured ones, but small ones can be far off, and in four salts with nearly degenerate d orbitals Fe's Mössbauer splittings were mostly 1.6 to 3 times too large."}, "notes": ["The gradients are for atoms at rest. Vzz is the tensor's principal value of largest size. A coupling is the size of eQVzz/h, for the isotope's tabulated quadrupole moment Q (Stone, IAEA, INDC(NDS)-0833, 2021). A site's number counts its element's sites in the structure's order.", "Spin–orbit coupling is left out, which can move the gradients at and beside Cm. In our tests it moved some heavy elements' by next to nothing, and Bi's in Bi₂Se₃ by over half.", "The gradients are those of the magnetic state, whose order, uneven filling of the orbitals or slight distortion can give a site a gradient or an asymmetry that the structure's symmetry forbids. Where it makes a site's atoms differ, the largest is given. An NQR line leaves out the hyperfine field of that order, which would split it.", "The remaining notes are on the crystal's structure and ground state.", "Nearly all the compounds of Cm from which the hull is built are copies of like elements' compounds, so a missing competing phase is likelier than usual.", "In our tests on ten oxides and oxychlorides of divalent Cu, the gap in r²SCAN with a U missed measured ones by 0.4 eV on average, and was from 1.0 too narrow to 0.4 too wide.", "With spin–orbit coupling a gap in r²SCAN+U is usually too narrow, so it needn't be nearer the real one than the gap without.", "r²SCAN+U can choose the wrong magnetic order, or give one to a crystal that really has none."], "caution": "The crystal's structure or ground state is in some doubt; see the notes after the results.", "values": {"sites": {"Ba": {"Vzz_1e21_V_per_m2": -7.38, "asymmetry": 0.0, "isotope": "137Ba", "quadrupole_coupling_size_MHz": 42.1, "highest_NQR_line_MHz": 21.0}, "Cu": {"Vzz_1e21_V_per_m2": 0.98, "asymmetry": 0.54, "Vzz_axis": "at right angles to c", "isotope": "63Cu", "quadrupole_coupling_size_MHz": 5.2, "highest_NQR_line_MHz": 2.72}, "Cm": {"Vzz_1e21_V_per_m2": null}, "O1": {"Vzz_1e21_V_per_m2": -0.99, "asymmetry": 0.0, "isotope": "17O", "quadrupole_coupling_size_MHz": 0.613, "highest_NQR_line_MHz": 0.184}, "O2": {"Vzz_1e21_V_per_m2": 3.99, "asymmetry": 0.16, "isotope": "17O", "quadrupole_coupling_size_MHz": 2.47, "highest_NQR_line_MHz": 0.738}}}, "structure": {"cell": {"a": 6.654, "c": 5.823}, "sites": [["Ba", "2a", 0, 0, 0], ["Cu", "2d", 0, 0.5, 0], ["Cm", "4h", 0.1732, 0.6732, 0.5], ["O", "2b", 0, 0, 0.5], ["O", "8k", 0.3592, 0.8592, 0.2428]], "relaxed_in": "r²SCAN+U (U = 3 eV on Cu)", "starting_structure": "a guess, made by putting other elements into another crystal's structure, with its cell estimated from like compounds, by learned potentials and a fit to DFT's volumes"}, "ground_state": {"method": "r²SCAN+U", "program": "dft", "energy_above_hull_meV_per_atom": 0, "magnetic_order": "antiferromagnetic"}, "notes_on_the_results": {"notes": ["In 10²¹ V/m², Vzz comes out as +21.2 (asymmetry 0.18) at Cm. That isn't given as a value, since the f shell may be partly filled, and this calculation can't be relied on for which of its orbitals are filled.", "By Löwdin's projections, Cu's d orbitals hold 9.33 electrons, and dxy + dx²−y² − (dxz + dyz)/2 − dz² is +0.24, with z along the axis of Vzz. These counts move charge from anions to cations, so they compare only between sites with like neighbours, and to about 0.03 electron. A positive imbalance makes Vzz more positive, but uneven p orbitals, which aren't counted, often outweigh it.", "The remaining notes are on the crystal's structure and ground state.", "The electrons with a U may settle in several states, and this is the lowest that a search found in this cell."]}, "run_times": {"this_property": ["r²SCAN+U single point with electric field gradients (18 atoms, 144 k-points, spin-polarised): 47 s on 16 vCPUs (Intel Xeon).", "r²SCAN+U single point (18 atoms, 144 k-points, spin-polarised): 59 s on 16 vCPUs (Intel Xeon).", "Together these used 28 vCPU-minutes."]}}